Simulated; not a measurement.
{"formula": "ZrMnRh2", "space_group": "P4/mmm", "property": "surface energy and work function", "of": {"face": "(1 0 0)", "terminations": ["ZrRh, with MnRh at 2.15 Å beneath it as cut", "MnRh, with ZrRh at 2.15 Å beneath it as cut"]}, "method": {"name": "r²SCAN on a slab", "program": "dft", "known_error": "In our r²SCAN tests on four faces of Fe and Ni, work functions were 0.25 to 1.0 eV too low, and Fe's mean surface energy matched measurement; other magnets' are untested."}, "notes": ["The slab was started in the crystal's magnetic order, and no other was tried at the face.", "The surface stress is rough: in our test on one face of a metal, it went from 0.8 to 1.9 N/m with the mesh and the thickness.", "The moments are sizes, for each element's outermost atoms, however deep those lie. Each is within a sphere whose radius is about 0.4 of its atom's shortest bond, so a change in that bond at the face changes the value by that alone.", "The cut breaks 13.6 Mn–Rh (2.74 Å), 13.6 Rh–Rh (3.04 Å), 13.6 Zr–Mn (3.04 Å) and 13.6 Zr–Rh (2.74 Å) bonds per nm², for the two new faces together.", "The slab's two sides differ, so its energy and stress are their means, and any pair of numbers is in the order of the terminations.", "The slab is bare and stoichiometric. A learned potential (PET-OMat) chose its cut and starting positions, from which r²SCAN relaxed it, with its middle held. A reconstruction may have been missed, and no other thickness was tried.", "The remaining notes are on the crystal's structure and ground state.", "r²SCAN can give a metal moments that are too large, or that the real one lacks, and can choose the wrong order."], "values": {"mean_surface_energy_J_per_m2": 2.04, "work_function_eV": [4.26, 4.05], "mean_tensile_surface_stress_averaged_over_directions_N_per_m": 2.6, "outer_atoms_move_out_from_slab_middle_A": [{"Zr": 0.02, "Rh": -0.16}, {"Mn": 0.08, "Rh": -0.14}], "moment_within_spheres_of_topmost_atoms_μB": [{"Rh": 0.2, "Mn": 3.99}, {"Rh": 0.28, "Mn": 4.29}], "their_moment_within_spheres_in_the_crystal_μB": [{"Rh": 0.37, "Mn": 4.08}, {"Rh": 0.37, "Mn": 4.08}]}, "structure": {"cell": {"a": 4.306, "c": 3.405}, "sites": [["Zr", "1a", 0, 0, 0], ["Mn", "1c", 0.5, 0.5, 0], ["Rh", "2e", 0, 0.5, 0.5]], "relaxed_in": "r²SCAN", "starting_structure": "a calculated one from the Open Quantum Materials Database", "slab": {"atoms": 12, "thickness_A": 12.9, "surface_cell": {"a": 3.4, "b": 4.31, "gamma": 90.0}}}, "ground_state": {"method": "r²SCAN", "program": "dft", "energy_above_hull_meV_per_atom": 0, "magnetic_order": "ferromagnetic"}, "run_times": {"this_property": ["The learned potential PET-OMat, first guess at the structure, which DFT may not use (4 atoms): 8 s on 4 vCPUs (AMD EPYC).", "The learned potential PET-OMat, screening and relaxations of candidate slabs, 3 runs (at most 96 atoms): from 35 s (1 face) to 2.4 min (13 faces) on 16 vCPUs (AMD EPYC), summing to 3.7 min.", "r²SCAN relaxation in a fixed cell, 5 runs (spin-polarised, cell with vacuum, 5 steps): from 46 s (12 atoms, 99 k-points) to 2.3 min (24 atoms, 45 k-points) on 16 vCPUs (Intel Xeon), summing to 6.8 min.", "r²SCAN single point, 7 runs (spin-polarised): from 16 s (8 atoms, 1,820 k-points) to 1.7 min (24 atoms, 91 k-points, cell with vacuum) on 16 vCPUs, summing to 6.2 min.", "r²SCAN single point, 3 runs (4 atoms, spin-polarised): from 34 s (3,380 k-points) to 77 s (2,900 k-points) on 4 vCPUs (Intel Xeon), summing to 2.8 min.", "Together these used 4.6 vCPU-hours.", "These runs were for 5 cuts of its faces together."]}}